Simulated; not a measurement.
{"fragment": "F", "formula": "F", "face": "Rh(211)", "about": "Part of a network of reactions for the thermal atomic layer deposition of Rh on itself. The slab was cut from the crystal at rev-vdW-DF2's lattice (a = 3.811 Å), and is 8.4 Å thick, with its lowest 50% of atoms held. It has (111) terraces three atoms wide, between (100) steps. In rev-vdW-DF2's tests of this slab with Cl, CO and an adatom, a finer k-mesh than the energies' moved an energy of adsorption by up to 0.02 eV (1.3%), a wider cell (where the site was the same) by 0.006 eV (0.4%), and more held layers by 0.03 eV (1.7%), where the percentages are of those energies' mean size. The clean slab has no moment in rev-vdW-DF2, but r²SCAN+rVV10 has a magnetic state that is 2 meV an atom lower, which isn't used.", "method": "Plane-wave PAW DFT. rev-vdW-DF2 made the structures and vibrations, from starts that learned potentials proposed, and r²SCAN+rVV10, optB88-vdW and RPBE are single points on those structures. optB88-vdW is close kin to rev-vdW-DF2, so their agreement shows little, and RPBE has no dispersion, so it binds large fragments too weakly. A star marks what is adsorbed. Each fragment is alone in its cell on a clean face, where a film that grows is crowded and rough. Energies are electronic, with no zero-point energy unless they say so. The slab is Rh72, with its lowest 36 atoms held, in a cell of 1.07 nm² by 22.5 Å, with a dipole correction. Its k-mesh is 2×2 shifted for structures and 3×3 for energies, which are extrapolated from a Gaussian smearing of 0.2 eV. Each energy had a search for lower electronic states. rev-vdW-DF2's also tested for a magnet, and the other methods have spin only where it found one. Free molecules and solids were relaxed in rev-vdW-DF2 too, in cells and meshes of their own, and each method has one cutoff for them and the slab. Atoms count as bonded within 1.22 times the sum of their covalent radii plus 0.1 Å, and hollows of different stacking aren't told apart. Wavenumbers are with the slab held still, so by the reduced mass the stretch of a bond to one of its atoms is too low, by up to about half where that atom is much the lighter.", "search": "The learned potential PET-MAD relaxed 32 starts, which were made by docking it at random sites. Another learned potential relaxed 48 more starts. DFT relaxed 3 of the proposed structures.", "known_errors": ["Against 9 binding energies of H, O and small molecules on Ru, Rh and Ir, derived from measurements, the mean absolute error was 0.33 eV (29% of the mean size) in rev-vdW-DF2, 0.49 (43%) in r²SCAN+rVV10, 0.33 (29%) in optB88-vdW and 0.29 (25%) in RPBE. In rev-vdW-DF2, all of them were too strong. RPBE's error is mostly that of NH₃ and two alkanes, which it binds too weakly or not at all. In rev-vdW-DF2, 7 differences between them of over 0.2 eV (0.61 on average) were 25% off, and 100% had the right sign. So rev-vdW-DF2 missed our pass mark (0.2 eV and 25%, with differences under 50% off and 85% right in sign). Trends between faces are barely tested. No measured case had a halogen, a precursor or a large ligand, or was on Mo or a compound.", "A random 75 early fragments were searched again, about three times as hard and from another seed. In rev-vdW-DF2 that found a state over 0.1 eV lower (3% of a mean formation energy) in 6 of them, by at most 0.8 eV. The larger ones among them had had about 50 to 65 starts on PET-MAD, where later ones have 112."], "adsorption_energy_eV": {"reaction": "F(g) → F*", "unpaired_electrons_in_the_gas": 1, "rev-vdW-DF2": -4.31, "r²SCAN+rVV10": -4.25, "optB88-vdW": -4.28, "RPBE": -3.85, "range": "0.46 eV, 11% of their mean size (0.06 eV without RPBE)", "signs": "agree"}, "formation_energy_eV": {"reaction": "HF(g) → F* + 0.5 H2(g)", "rev-vdW-DF2": -0.42, "r²SCAN+rVV10": -0.58, "optB88-vdW": -0.49, "RPBE": -0.17, "range": "0.41 eV, 99% of their mean size (0.16 eV without RPBE)", "signs": "agree"}, "desorption": {"about": "Whole, by detailed balance with an ideal gas, assuming that every collision sticks with no barrier, on 15 sites a nm². It may react sooner. The adsorbate's atoms vibrate harmonically on a rigid slab, with imaginary modes and those under 50 cm⁻¹ raised to that, which understates the entropy of what is loosely bound.", "°C": [200, 300, 400], "rev-vdW-DF2_zero_point_change_on_adsorbing_eV": 0.04, "free_energy_of_adsorption_at_10_Pa_eV": {"rev-vdW-DF2": [-3.31, -3.1, -2.9], "r²SCAN+rVV10": [-3.25, -3.04, -2.84], "optB88-vdW": [-3.28, -3.07, -2.87], "RPBE": [-2.85, -2.65, -2.44]}, "log10_rate_constant_per_s": {"rev-vdW-DF2": [-30.9, -23.0, -17.5], "r²SCAN+rVV10": [-30.3, -22.5, -17.1], "optB88-vdW": [-30.7, -22.8, -17.3], "RPBE": [-26.1, -19.1, -14.1], "range": [4.8, 3.9, 3.4], "range_without_RPBE": [0.6, 0.5, 0.4]}}, "in_rev-vdW-DF2": {"bonded": "F to 2 Rh", "bonds_to_the_slab_Å": {"F1–Rh(s)": [2.1, 2.1]}, "bader_charge_e": -0.6, "work_function_eV": {"clean": 5.15, "with_it": 5.49}, "d_band_centre_of_the_bonded_atoms_when_clean_eV": -1.59, "largest_move_of_a_slab_atom_Å": 0.05, "wavenumbers_cm-1": "91 213 379", "poses_and_their_eV_above_it_on_the_structures_mesh": [["F to 2 Rh", 0.0], ["F to 3 Rh", 0.52]], "structure_Å": "F1 0.00 0.00 1.61; Rh(s) 0.92 -1.04 0.04; Rh(s) -1.20 0.69 0.04"}, "run_times": ["a search for a fragment's poses with the learned potential PET-MAD (73 atoms): 58 s on 16 vCPUs (AMD EPYC).", "relaxations with a learned potential, and not DFT (73 atoms): 4 s on one shared H100.", "rev-vdW-DF2 relaxation of a slab, 4 runs (72 to 73 atoms): 34 to 343 s each on 16 vCPUs (AMD EPYC, Intel Xeon).", "rev-vdW-DF2 single point on a slab, with a search for lower electronic states, 3 runs (72 to 73 atoms): 15 to 402 s each on 16 vCPUs (AMD EPYC, Intel Xeon).", "r²SCAN+rVV10 single point on a slab, with a search for lower electronic states, 2 runs (72 to 73 atoms): 139 to 160 s each on 16 vCPUs (AMD EPYC).", "optB88-vdW single point on a slab, with a search for lower electronic states, 2 runs (72 to 73 atoms): 33 to 55 s each on 16 vCPUs (AMD EPYC).", "RPBE single point on a slab, with a search for lower electronic states, 2 runs (72 to 73 atoms): 38 to 158 s each on 16 vCPUs (AMD EPYC, Intel Xeon).", "rev-vdW-DF2 force constants of an adsorbate by finite differences in the DFT code (73 atoms): 129 s on 16 vCPUs (Intel Xeon)."]}